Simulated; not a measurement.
{"formula": "C22H22N6O4", "space_group": "P-1", "property": "relaxed structure and formation energy", "method": {"name": "r²SCAN+rVV10", "program": "dft", "known_error": "On molecular and organic crystals with hydrogen in our tests, none with a Hubbard U, it put 14 formation energies 0.1 eV per atom below their measured enthalpies, and made volumes 5% too small, on average. Its competing phases and elements may have used any of our builds. Put on one zero, their energies agreed within 0.13 meV per atom in nine of ten, but about one magnetic run in fifty ended in another state."}, "notes": ["The hull is built from a list of measured and predicted phases of these elements, in the same method. Most of those were relaxed by a learned potential and then loosely by DFT, which in a few left the potential's cell as it was.", "The formation energy leaves out zero-point energy, which matters with so much hydrogen.", "The cohesive energy is relative to free atoms, and not to free molecules.", "An organic compound can lie far above the hull and still keep, since its bonds change only over high barriers.", "The groups are judged by their atoms' distances, and leave out bonds to metals.", "A label such as C1 counts that element's sites, in the structure's order.", "The formation energy is relative to graphite, H₂ molecules, O₂ molecules and N₂ molecules.", "Our list of phases has no other structure of this formula, so none was compared.", "In a crystal of molecules, the gap in r²SCAN+rVV10 was typically 35 to 45% narrower than by G₀W₀ in our tests."], "structure": {"cell": {"a": 4.73, "b": 9.088, "c": 11.92, "alpha": 69.67, "beta": 89.08, "gamma": 84.44}, "sites": [["C", "2i", 0.0165, 0.3882, 0.2172], ["C", "2i", 0.021, 0.0842, 0.961], ["C", "2i", 0.0806, 0.1243, 0.356], ["C", "2i", 0.0916, 0.547, 0.4557], ["C", "2i", 0.1146, 0.9155, 0.7111], ["C", "2i", 0.1451, 0.2799, 0.3214], ["C", "2i", 0.1736, 0.6622, 0.846], ["C", "2i", 0.2502, 0.1579, 0.0031], ["C", "2i", 0.2957, 0.7422, 0.3368], ["C", "2i", 0.3483, 0.325, 0.3969], ["C", "2i", 0.4168, 0.611, 0.3166], ["H", "2i", 0.0559, 0.5114, 0.1853], ["H", "2i", 0.0729, 0.0921, 0.8695], ["H", "2i", 0.1747, 0.8375, 0.0481], ["H", "2i", 0.1774, 0.035, 0.4356], ["H", "2i", 0.1721, 0.0357, 0.6844], ["H", "2i", 0.2788, 0.5806, 0.927], ["H", "2i", 0.3411, 0.2465, 0.4894], ["H", "2i", 0.3386, 0.8628, 0.2914], ["H", "2i", 0.4247, 0.4037, 0.7457], ["H", "2i", 0.4347, 0.6862, 0.6341], ["H", "2i", 0.5288, 0.1272, 0.1295], ["O", "2i", 0.3092, 0.2919, 0.9481], ["O", "2i", 0.38, 0.067, 0.1039], ["N", "2i", 0.0955, 0.7023, 0.4233], ["N", "2i", 0.2408, 0.8108, 0.8101], ["N", "2i", 0.2881, 0.4864, 0.3929]], "relaxed_in": "r²SCAN+rVV10", "before_relaxation": {"source": "a measured one from the Crystallography Open Database", "space_group": "P-1", "cell": {"a": 4.847, "b": 9.259, "c": 12.245, "alpha": 69.54, "beta": 89.57, "gamma": 85.99}, "sites": [["C", "2i", 0.0044, 0.3912, 0.2207], ["C", "2i", 0.0238, 0.0836, 0.9613], ["C", "2i", 0.07, 0.1302, 0.355], ["C", "2i", 0.0905, 0.5482, 0.4557], ["C", "2i", 0.1198, 0.9119, 0.7111], ["C", "2i", 0.1318, 0.2852, 0.3221], ["C", "2i", 0.1821, 0.6606, 0.8418], ["C", "2i", 0.2503, 0.1578, 0.0036], ["C", "2i", 0.2917, 0.7437, 0.3385], ["C", "2i", 0.3363, 0.3308, 0.3965], ["C", "2i", 0.4051, 0.6168, 0.3178], ["H", "2i", 0.044, 0.4968, 0.1948], ["H", "2i", 0.0699, 0.0849, 0.8821], ["H", "2i", 0.1516, 0.8523, 0.045], ["H", "2i", 0.1572, 0.0545, 0.4218], ["H", "2i", 0.1622, 0.017, 0.6872], ["H", "2i", 0.2666, 0.5881, 0.9108], ["H", "2i", 0.3285, 0.2595, 0.4782], ["H", "2i", 0.3405, 0.8464, 0.2992], ["H", "2i", 0.4567, 0.3848, 0.7373], ["H", "2i", 0.4741, 0.6807, 0.6315], ["H", "2i", 0.5, 0.123, 0.125], ["O", "2i", 0.3135, 0.2897, 0.9489], ["O", "2i", 0.3728, 0.0688, 0.1035], ["N", "2i", 0.0947, 0.7018, 0.425], ["N", "2i", 0.2469, 0.8092, 0.8082], ["N", "2i", 0.2789, 0.4909, 0.3929]]}}, "values": {"formation_energy_eV_per_atom": -0.182, "energy_above_hull_meV_per_atom": 195, "cohesive_energy_eV_per_atom": 5.02, "band_gap_eV": 2.81, "gap_is_direct": true, "least_direct_gap_eV": 2.81, "density_g_per_cm3": 1.51, "volume_Å3_per_atom": 8.86, "magnetic_order": "none", "covalent_groups_of_non_metals_per_formula_unit": {"C18H16N6": 1, "C4H6O4": 1}, "dimensions_of_bonding": 0, "is_polar": false, "nearest_neighbours_Å": {"H–O": 1.04, "C–H": 1.08, "C–O": 1.22, "C–N": 1.33, "C–C": 1.37}, "neighbours": {"C1 and C3": "1 H at 1.08 Å and 2 C at 1.38 to 1.39 Å (C–C–C 119°)", "C2": "2 H at 1.09 Å (105° apart) and 2 C at 1.51 and 1.52 Å (C–C–C 115°)", "C4": "2 N at 1.33 and 1.38 Å and 1 C at 1.44 Å", "C5, C7, C9 and C11": "1 H at 1.08 to 1.09 Å, 1 N at 1.34 to 1.37 Å and 1 C at 1.37 to 1.39 Å (N–C–C 106 to 123°)", "C6": "3 C (2 at 1.39 and 1 at 1.50 Å)", "C8": "2 O at 1.22 and 1.32 Å (123° apart) and 1 C at 1.51 Å", "C10": "2 H at 1.09 Å (108° apart), 1 N at 1.45 Å and 1 C at 1.50 Å (N–C–C 113°)", "H1, H2, H3, H4, H5, H6, H7, H8, H9 and H10": "1 C at 1.08 to 1.09 Å", "H11": "1 O at 1.04 Å, facing 1 N at 1.57 Å (O–H···N 169°)", "O1": "1 C at 1.22 Å", "O2": "1 H at 1.04 Å and 1 C at 1.32 Å", "N1 and N2": "2 C at 1.33 to 1.37 Å (106 to 119° apart)", "N3": "3 C (1 at 1.37, 1 at 1.38 and 1 at 1.45 Å)"}, "lowest_mixture_of_other_formulas": [{"formula": "C", "share_of_atoms": 0.389}, {"formula": "NH3·H2O", "space_group": "Pbca", "share_of_atoms": 0.259, "formation_energy_eV_per_atom": -0.675}, {"formula": "NH4CH2O2N", "space_group": "Ibam", "share_of_atoms": 0.204, "formation_energy_eV_per_atom": -0.731, "structure_is_from": "the Materials Project"}, {"formula": "NH3", "space_group": "P2_13", "share_of_atoms": 0.148, "formation_energy_eV_per_atom": -0.365, "structure_is_from": "the Materials Project"}], "energy_above_that_mixture_meV_per_atom": 195}, "measured": ["Measured at 120 K: a = 4.847 Å, b = 9.259 Å, c = 12.245 Å, α = 69.54°, β = 89.57° and γ = 85.99° (New J. Chem., 2015; COD 7054645). The relaxed volume is 6.9% smaller. In the measured cell, the relaxed fractional coordinates put every atom but H within 0.09 Å of its measured place, and every H within 0.28 Å. A measured place of H is often rough, above all where it was found with X-rays, which hardly see H and put it too near the atom that it is bonded to."], "notes_on_the_results": {"notes": ["DFT reaches this structure both by itself and after a learned potential has taken the relaxation's first steps. No distortion of lower symmetry was looked for, except any that an order of spins or orbitals brings, so the crystal may be unstable against one.", "Its volume ends 7% smaller than in the measured structure from which it began. The calculation leaves out thermal and zero-point expansion.", "The strongest bonds, judged by their lengths, form separate C₁₈H₁₆N₆ and C₄H₆O₄ groups, and the shortest contact between those is H–N at 1.57 Å. Between atoms other than H it is O–N at 2.60 Å.", "No moments survive from a start with parallel spins.", "The band gap is direct, at the zone-boundary point k = (0.5, 0, 0). The valence bands are as high at a point near k = (0.4, 0.08, 0), to within 0.01 eV. Here k is in the reciprocal axes of the conventional cell."]}, "run_times": {"relaxation_and_ground_state": ["The learned potential PET-MAD, first guess at the structure, which DFT may not use (54 atoms): 47 s on 4 vCPUs (AMD EPYC).", "r²SCAN+rVV10 single point, 2 runs (54 atoms, 24 k-points, spin-polarised): 27 to 28 s each on 16 vCPUs (Intel Xeon).", "r²SCAN+rVV10 relaxation, 5 runs (54 atoms): from 11 s (24 k-points, 2 steps) to 52 s (24 k-points, 14 steps) on 16 vCPUs (Intel Xeon), summing to 2.3 min.", "r²SCAN+rVV10 single point with band energies, 2 runs (54 atoms, 24 k-points): 16 s (bands at 38 k-points) and 27 s (bands at 107 k-points) on 16 vCPUs (Intel Xeon).", "Together these used 66 vCPU-minutes."]}}